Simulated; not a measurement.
{"formula": "K2VF5", "space_group": "Immm", "property": "orbital make-up of the electronic states", "method": {"name": "r²SCAN+U (U = 1 eV on V), with Löwdin's projections of the states", "program": "our DFT code", "known_error": "In our tests on eleven compounds of Cr to Ni, VASP's U, which acts on other orbitals than our DFT code's, gave the d states 1 to 9 points more of the valence edge, in one made the lowest empty state another band's, and moved the d states' centre up by up to 0.4 eV and the anion's p down by up to 0.6 in the five where those were compared, while another choice of orbitals often changes a share by 10 to 60% of itself."}, "notes": ["Our DFT code projects the states on free atoms' orbitals, made orthogonal by Löwdin's method, and our own script averages over energy, so counts and shares are approximate.", "A shell's centre is the mean energy of the middle 80% of its filled states, over all its element's atoms, and its marks are the means around their 10% and 90% points. Its count includes its share of the bonds, so a formally empty shell has one too.", "What a shell has below the lowest energy that is counted, as in the 2s bands of N, O and F, is left out, so its count can be short.", "Energies are from the valence-band top, and states are counted down to −12 eV, or −17 for K 3p. A shell may have gaps between its marks, so its centre is a mean and needn't be a level. Weight in a distant band can pull a mark far out, and the centre too.", "The U lowers the filled states of the shell that it acts on and raises the empty ones, so these figures depend on its size.", "The shares of the highest filled and the lowest empty state are means over any states that are degenerate with them. Those within 0.3 eV can differ, since a flatter band nearby can outweigh that state.", "The rest of the states lies in shells that aren't named, such as most elements' outer s, or in no orbital, as between the atoms. Most metals' empty p shells aren't projected on, so their neighbours' counts and shares take in part of that weight.", "The remaining notes are on the crystal's structure and ground state.", "In our tests on five chlorides and bromides, the gap in r²SCAN with a U was up to 1.5 eV too narrow. We have tested no fluoride, whose gap may be several eV too narrow.", "r²SCAN+U can choose the wrong magnetic order, or give one to a crystal that really has none."], "caution": "The crystal's structure or ground state is in some doubt; see the notes after the results.", "values": {"filled_shells": {"K 3p": {"electrons_per_atom": 6.0, "centre_eV": -12.63, "lower_mark_eV": -12.8, "upper_mark_eV": -12.5}, "V 3d": {"electrons_per_atom": 2.9, "centre_eV": -2.29, "lower_mark_eV": -5.6, "upper_mark_eV": 0.0}, "F 2p": {"electrons_per_atom": 5.7, "centre_eV": -4.53, "lower_mark_eV": -5.6, "upper_mark_eV": -3.6}}, "shares_within_0.3_eV_of_the_valence_band_top_percent": {"V 3d": 81, "F 2p": 17, "the rest": 2}, "shares_within_0.3_eV_of_the_conduction_band_bottom_percent": {"V 3d": 87, "F 2p": 12, "the rest": 2}, "shares_of_the_highest_filled_state_percent": {"V 3d": 81, "F 2p": 18, "the rest": 1}, "shares_of_the_lowest_empty_state_percent": {"V 3d": 87, "F 2p": 12, "the rest": 2}}, "structure": {"cell": {"a": 4.028, "b": 5.904, "c": 11.104}, "sites": [["K", "4i", 0, 0, 0.331], ["V", "2a", 0, 0, 0], ["F", "2b", 0, 0.5, 0.5], ["F", "8l", 0, 0.2275, 0.1235]], "relaxed_in": "r²SCAN+U (U = 1 eV on V)", "starting_structure": "a calculated one from the Alexandria database"}, "ground_state": {"method": "r²SCAN+U", "program": "our DFT code", "energy_above_hull_meV_per_atom": 5, "magnetic_order": "antiferromagnetic"}, "notes_on_the_results": {"notes": ["The highest energy at which K 3p holds most of the states is −12.49 eV, and the next band begins 6.05 eV above that.", "The remaining notes are on the crystal's structure and ground state.", "The electrons with a U may settle in several states, and this is the lowest that a search found in this cell."]}, "run_times": {"this_property": ["Our DFT code, r²SCAN+U single point with density of states (16 atoms, 100 k-points, 900-point k-mesh for the density of states, spin-polarised): 84 s on 16 vCPUs (Intel Xeon)."]}}